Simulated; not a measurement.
{"formula": "Sr2Al3O6F", "space_group": "P-1", "property": "electric field gradients and quadrupole couplings", "method": {"name": "r²SCAN", "program": "dft", "known_error": "In our tests on 74 crystals, 83 quadrupole couplings of various elements lay typically 10% from the measured ones, and within 25% four times in five, though small ones can be far off."}, "notes": ["The gradients are for atoms at rest. Vzz is the tensor's principal value of largest size. A coupling is the size of eQVzz/h, for the isotope's tabulated quadrupole moment Q (Stone, IAEA, INDC(NDS)-0833, 2021). A site's number counts its element's sites in the structure's order.", "The remaining notes are on the crystal's structure and ground state.", "The gap in r²SCAN is typically 20 to 30% too narrow, by our tests."], "caution": "Some of these results are doubtful; see the notes after them.", "values": {"sites": {"Sr1": {"Vzz_1e21_V_per_m2": -6.62, "asymmetry": 0.48, "isotope": "87Sr", "quadrupole_coupling_size_MHz": 48.8, "highest_NQR_line_MHz": 7.98}, "Sr2": {"Vzz_1e21_V_per_m2": -4.11, "asymmetry": 0.57, "isotope": "87Sr", "quadrupole_coupling_size_MHz": 30.3, "highest_NQR_line_MHz": 4.91}, "Sr3": {"Vzz_1e21_V_per_m2": 3.33, "asymmetry": 0.65, "isotope": "87Sr", "quadrupole_coupling_size_MHz": 24.5, "highest_NQR_line_MHz": 3.95}, "Sr4": {"Vzz_1e21_V_per_m2": 6.41, "asymmetry": 0.57, "isotope": "87Sr", "quadrupole_coupling_size_MHz": 47.3, "highest_NQR_line_MHz": 7.68}, "Al1": {"Vzz_1e21_V_per_m2": -0.87, "asymmetry": 0.48, "Vzz_axis": "at 19° to its shortest bond (to O)", "isotope": "27Al", "quadrupole_coupling_size_MHz": 3.08, "highest_NQR_line_MHz": 0.886}, "Al2": {"Vzz_1e21_V_per_m2": -0.89, "asymmetry": 0.8, "Vzz_axis": "at 19° to its shortest bond (to O)", "isotope": "27Al", "quadrupole_coupling_size_MHz": 3.17, "highest_NQR_line_MHz": 0.868}, "Al3": {"Vzz_1e21_V_per_m2": -1.0, "asymmetry": 0.52, "Vzz_axis": "at 31° to its shortest bond (to O)", "isotope": "27Al", "quadrupole_coupling_size_MHz": 3.55, "highest_NQR_line_MHz": 1.02}, "Al4": {"Vzz_1e21_V_per_m2": 1.19, "asymmetry": 0.28, "Vzz_axis": "at 75° to its shortest bond (to O)", "isotope": "27Al", "quadrupole_coupling_size_MHz": 4.23, "highest_NQR_line_MHz": 1.25}, "Al5": {"Vzz_1e21_V_per_m2": -0.96, "asymmetry": 0.83, "Vzz_axis": "at 75° to its shortest bond (to O)", "isotope": "27Al", "quadrupole_coupling_size_MHz": 3.39, "highest_NQR_line_MHz": 0.923}, "Al6": {"Vzz_1e21_V_per_m2": -1.02, "asymmetry": 0.46, "Vzz_axis": "at 45° to its shortest bond (to O)", "isotope": "27Al", "quadrupole_coupling_size_MHz": 3.63, "highest_NQR_line_MHz": 1.05}, "O1": {"Vzz_1e21_V_per_m2": 2.64, "asymmetry": 0.67, "isotope": "17O", "quadrupole_coupling_size_MHz": 1.63, "highest_NQR_line_MHz": 0.457}, "O2": {"Vzz_1e21_V_per_m2": 2.39, "asymmetry": 0.32, "isotope": "17O", "quadrupole_coupling_size_MHz": 1.48, "highest_NQR_line_MHz": 0.435}, "O3": {"Vzz_1e21_V_per_m2": 2.82, "asymmetry": 0.35, "isotope": "17O", "quadrupole_coupling_size_MHz": 1.74, "highest_NQR_line_MHz": 0.511}, "O4": {"Vzz_1e21_V_per_m2": 2.38, "asymmetry": 0.39, "isotope": "17O", "quadrupole_coupling_size_MHz": 1.47, "highest_NQR_line_MHz": 0.43}, "O5": {"Vzz_1e21_V_per_m2": -2.43, "asymmetry": 0.97, "isotope": "17O", "quadrupole_coupling_size_MHz": 1.5, "highest_NQR_line_MHz": 0.4}, "O6": {"Vzz_1e21_V_per_m2": 2.31, "asymmetry": 0.57, "isotope": "17O", "quadrupole_coupling_size_MHz": 1.43, "highest_NQR_line_MHz": 0.407}, "O7": {"Vzz_1e21_V_per_m2": 2.79, "asymmetry": 0.47, "isotope": "17O", "quadrupole_coupling_size_MHz": 1.73, "highest_NQR_line_MHz": 0.498}, "O8": {"Vzz_1e21_V_per_m2": 2.45, "asymmetry": 0.55, "isotope": "17O", "quadrupole_coupling_size_MHz": 1.52, "highest_NQR_line_MHz": 0.432}, "O9": {"Vzz_1e21_V_per_m2": 2.58, "asymmetry": 0.28, "isotope": "17O", "quadrupole_coupling_size_MHz": 1.6, "highest_NQR_line_MHz": 0.472}, "O10": {"Vzz_1e21_V_per_m2": 2.78, "asymmetry": 0.82, "isotope": "17O", "quadrupole_coupling_size_MHz": 1.72, "highest_NQR_line_MHz": 0.469}, "O11": {"Vzz_1e21_V_per_m2": 2.27, "asymmetry": 0.66, "isotope": "17O", "quadrupole_coupling_size_MHz": 1.4, "highest_NQR_line_MHz": 0.392}, "O12": {"Vzz_1e21_V_per_m2": 2.3, "asymmetry": 0.49, "isotope": "17O", "quadrupole_coupling_size_MHz": 1.42, "highest_NQR_line_MHz": 0.409}, "F1": {"Vzz_1e21_V_per_m2": 1.47, "asymmetry": 0.85}, "F2": {"Vzz_1e21_V_per_m2": -1.79, "asymmetry": 0.5}}}, "structure": {"cell": {"a": 7.205, "b": 10.507, "c": 10.562, "alpha": 114.32, "beta": 103.05, "gamma": 103.58}, "sites": [["Sr", "2i", 0.1696, 0.4073, 0.3682], ["Sr", "2i", 0.1896, 0.3431, 0.9646], ["Sr", "2i", 0.224, 0.9907, 0.9998], ["Sr", "2i", 0.2409, 0.0371, 0.4076], ["Al", "2i", 0.0219, 0.7584, 0.458], ["Al", "2i", 0.2584, 0.6991, 0.2379], ["Al", "2i", 0.3386, 0.7237, 0.6839], ["Al", "2i", 0.3419, 0.682, 0.9566], ["Al", "2i", 0.3903, 0.0404, 0.7287], ["Al", "2i", 0.4353, 0.4567, 0.7021], ["O", "2i", 0.0566, 0.7388, 0.2935], ["O", "2i", 0.1223, 0.6521, 0.5232], ["O", "2i", 0.1402, 0.9498, 0.5952], ["O", "2i", 0.1779, 0.6504, 0.0485], ["O", "2i", 0.2352, 0.2926, 0.5547], ["O", "2i", 0.2411, 0.7368, 0.8272], ["O", "2i", 0.3205, 0.5555, 0.2573], ["O", "2i", 0.3998, 0.5223, 0.8726], ["O", "2i", 0.4205, 0.1661, 0.9127], ["O", "2i", 0.4531, 0.5899, 0.6402], ["O", "2i", 0.4661, 0.8707, 0.3451], ["O", "2i", 0.4982, 0.9075, 0.7408], ["F", "2i", 0.0324, 0.9514, 0.1548], ["F", "2i", 0.1335, 0.2119, 0.1264]], "relaxed_in": "r²SCAN", "starting_structure": "a guess, made by putting other elements into another crystal's structure, and relaxing or resizing it with learned potentials"}, "ground_state": {"method": "r²SCAN", "program": "dft", "energy_above_hull_meV_per_atom": 0, "magnetic_order": "none"}, "notes_on_the_results": {"notes": ["By Löwdin's projections, Al3's p orbital along the axis of Vzz holds 0.42 electrons, and the two across it 0.40 each on average; Al4's p orbital along the axis of Vzz holds 0.40 electrons, and the two across it 0.41 each on average; Al6's p orbital along the axis of Vzz holds 0.43 electrons, and the two across it 0.39 each on average. These counts move charge from anions to cations, so they compare only between sites with like neighbours, and to about 0.03 electron. In our tests an imbalance of under 0.2 electron followed the gradient poorly.", "Where the asymmetry is near 1, Vzz's sign and axis say little."]}, "run_times": {"this_property": ["r²SCAN single point with electric field gradients (48 atoms, 80 k-points): 28 s on 16 vCPUs (AMD EPYC).", "r²SCAN single point (48 atoms, 80 k-points): 57 s on 16 vCPUs (AMD EPYC).", "Together these used 23 vCPU-minutes."]}}